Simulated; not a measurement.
{"formula": "HgCdS2", "space_group": "P3m1", "property": "spontaneous polarisation and its reversal", "method": {"name": "r²SCAN+rVV10, with a search for a non-polar structure from which the Berry phase could be followed, at 0 K", "program": "The DFT code, with our own scripts for that search", "known_error": "In our tests on eight crystals a second program repeated the reference's energy within about 4 meV per atom, but those references all had sound paths to their crystals, and lay less than 200 meV per atom above them."}, "notes": ["The reference was relaxed with its symmetry held, and is given with its own axes, origin and order of sites.", "References were sought only in the crystal's primitive cell. An antipolar order that needs a larger cell wasn't tried, and could lie far lower, even below the crystal.", "The values leave out spin–orbit coupling.", "The remaining notes are on the crystal's structure and ground state.", "Without spin–orbit coupling, a narrow gap in r²SCAN+rVV10 of a compound of Sb, Te, Hg or Tl can be too wide as well as too narrow."], "caution": "Some of these results are doubtful; see the notes after them.", "structure": {"cell": {"a": 4.159, "c": 6.765}, "sites": [["Hg", "1a", 0, 0, 0], ["Cd", "1b", "1/3", "2/3", 0.497], ["S", "1a", 0, 0, 0.378], ["S", "1b", "1/3", "2/3", 0.8727]], "relaxed_in": "r²SCAN+rVV10", "starting_structure": "a calculated one, made by putting other elements into a structure from the Materials Project or the Crystallography Open Database and relaxing it with the learned potential PET-OMat"}, "values": {"spontaneous_polarisation_μC_per_cm2": null, "switching_barrier_upper_bound_meV_per_atom": null, "polar_well_depth_upper_bound_meV_per_atom": null, "ideal_switching_field_upper_bound_MV_per_cm": null, "reference_energy_above_the_crystal_meV_per_atom": 80.5, "reference_structure": {"space_group": "P-6m2", "cell": {"a": 4.361, "c": 5.936}, "sites": [["Hg", "1a", 0, 0, 0], ["Cd", "1d", "1/3", "2/3", 0.5], ["S", "1b", 0, 0, 0.5], ["S", "1c", "1/3", "2/3", 0]]}}, "ground_state": {"method": "r²SCAN+rVV10", "program": "dft", "energy_above_hull_meV_per_atom": 25, "magnetic_order": "none"}, "notes_on_the_results": {"notes": ["No polarisation or barrier is given. The reference is a non-polar structure halfway to the reversed crystal, but it has no gap, or one under 0.15 eV, in r²SCAN+rVV10 (whose gaps are usually too narrow). Each atom is taken straight to a nearby place of its kind in the reversed copy, so routes on which a group turns far, and most on which layers slide, aren't tried.", "With no path to it, a reference this high says little of how firmly the crystal is polar, and no depth is given for the polar well.", "The search went on to far references, which take a large shear, or a shift of over 1.2 Å for some atom or 0.56 Å as a root mean square. Their paths' values are printed only for comparison, since a real crystal may well not switch by so long a route.", "A far one, in space group C2/m, lies 25.2 meV per atom above the crystal. Its unrelaxed path's barrier is 230 meV per atom, and it carries 54.6 μC/cm².", "A far one, in space group P4/mmm, lies 71.7 meV per atom above the crystal. It gives no polarisation, since it has no gap, or one under 0.15 eV, in r²SCAN+rVV10 (whose gaps are usually too narrow)."]}, "run_times": {"this_property": ["r²SCAN+rVV10 relaxation, 4 runs (4 atoms): from 10 s (245 k-points, 7 steps) to 30 s (567 k-points, 5 steps) on 4 vCPUs (Intel Xeon), summing to 70 s.", "r²SCAN+rVV10 relaxation, 5 runs (4 atoms): from 9 s (2,475 k-points, 4 steps) to 20 s (2,592 k-points, 4 steps) on 16 vCPUs (Intel Xeon), summing to 68 s.", "The learned potential PET-OMat, screening of polarisation-switching paths (4 atoms, 2 paths): 11 s on 4 vCPUs (AMD EPYC).", "r²SCAN+rVV10 single point with band energies, 5 runs (4 atoms, 108 k-points): from 5 s (bands at 60 k-points) to 15 s (bands at 184 k-points) on 4 vCPUs (Intel Xeon), summing to 45 s.", "r²SCAN+rVV10 single point with Berry-phase polarisation, 9 runs (4 atoms, 1,352 k-points): 12 to 31 s each on 16 vCPUs, summing to 3.2 min.", "r²SCAN+rVV10 single point with Berry-phase polarisation (4 atoms, 1,352 k-points): 12 s on 4 vCPUs (Intel Xeon).", "Together these used 79 vCPU-minutes."]}}